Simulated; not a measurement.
{"formula": "Li2MnUCl8", "space_group": "P2/m", "property": "altermagnetism and spin splitting", "method": {"name": "r²SCAN+U+rVV10 (U = 1.7 eV on Mn)", "program": "dft", "known_error": "Its classing of a given order agreed with a second analysis for all 137 antiferromagnets in our tests, so it is as sure as the calculated order and structure."}, "notes": ["These values belong to the calculated collinear order, which may well not be the real one, and another order would have others.", "The values leave out spin–orbit coupling.", "The remaining notes are on the crystal's structure and ground state.", "A partly filled 5f shell has several states in r²SCAN, and a calculation can end in one that is up to 0.1 eV per atom above the lowest, with another gap and another ranking of the magnetic orders. In our tests against measurement, r²SCAN bound uranium's fluorides and chlorides too strongly, by 0.06 to 0.24 eV per atom, and most at its highest valences.", "The moments on uranium are the spins alone, without the orbital moment, which opposes the spin and is usually as large or larger. The real moments on uranium, and their order, may be quite different, or they may vanish.", "r²SCAN puts the filled 5f levels of uranium too high and the empty ones too low, so the real gap may be much wider than r²SCAN's, as it was by 1.5 to 2 eV in our tests of three dioxides.", "With spin–orbit coupling a gap in r²SCAN+U+rVV10 is usually too narrow, so it needn't be nearer the real one than the gap without.", "r²SCAN+U+rVV10 can choose the wrong magnetic order, or give one to a crystal that really has none."], "caution": "The crystal's structure or ground state is in some doubt; see the notes after the results.", "structure": {"cell": {"a": 5.942, "b": 7.686, "c": 6.176, "beta": 93.35}, "sites": [["Li", "2i", 0, 0.2189, 0], ["Mn", "1g", 0.5, 0, 0.5], ["U", "1h", 0.5, 0.5, 0.5], ["Cl", "2m", 0.2367, 0, 0.1799], ["Cl", "2n", 0.2225, 0.5, 0.161], ["Cl", "4o", 0.2644, 0.2468, 0.6693]], "relaxed_in": "r²SCAN+U+rVV10 (U = 1.7 eV on Mn)", "starting_structure": "a calculated one from the Alexandria database"}, "values": {"is_altermagnet": false, "largest_spin_moment_within_a_sphere_μB": 4.44}, "ground_state": {"method": "r²SCAN+U+rVV10", "program": "dft", "energy_above_hull_meV_per_atom": 49, "magnetic_order": "antiferromagnetic", "kind_of_order_is_decided_in_this_method": false}, "notes_on_the_results": {"notes": ["In the calculated order, spins are opposed in all of the Mn–U pairs at 3.84 Å. The real crystal's pattern can be another.", "It isn't an altermagnet, since a translation takes one spin's atoms to the other's, which makes the two spins' bands the same at every k-point. None of the orders that were searched is one.", "The remaining notes are on the crystal's structure and ground state.", "The magnetic order is undecided, since the lowest states are too close to rank with confidence."]}}